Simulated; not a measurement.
{"formula": "SrAl2S4", "space_group": "Cccm", "property": "electric field gradients and quadrupole couplings", "method": {"name": "r²SCAN", "program": "dft", "known_error": "In our tests on 74 crystals, 83 quadrupole couplings of various elements lay typically 10% from the measured ones, and within 25% four times in five, though small ones can be far off."}, "notes": ["The gradients are for atoms at rest. Vzz is the tensor's principal value of largest size. A coupling is the size of eQVzz/h, for the isotope's tabulated quadrupole moment Q (Stone, IAEA, INDC(NDS)-0833, 2021). A site's number counts its element's sites in the structure's order.", "The remaining notes are on the crystal's structure and ground state.", "A real form can lie above another if it is made at high pressure or temperature. DFT can also misrank two forms, as r²SCAN puts rutile above anatase, and hcp Co above bcc.", "The gap in r²SCAN is typically 20 to 30% too narrow, by our tests."], "caution": "The crystal's structure or ground state is in some doubt; see the notes after the results.", "values": {"sites": {"Sr": {"Vzz_1e21_V_per_m2": 3.61, "asymmetry": 0.35, "isotope": "87Sr", "quadrupole_coupling_size_MHz": 26.6, "highest_NQR_line_MHz": 4.39}, "Al": {"Vzz_1e21_V_per_m2": -1.28, "asymmetry": 0.26, "Vzz_axis": "at 30° to its shortest bond (to S)", "isotope": "27Al", "quadrupole_coupling_size_MHz": 4.53, "highest_NQR_line_MHz": 1.34}, "S1": {"Vzz_1e21_V_per_m2": -4.5, "asymmetry": 0.73, "isotope": "33S", "quadrupole_coupling_size_MHz": 7.55, "highest_NQR_line_MHz": 4.1}, "S2": {"Vzz_1e21_V_per_m2": -4.53, "asymmetry": 0.79, "isotope": "33S", "quadrupole_coupling_size_MHz": 7.6, "highest_NQR_line_MHz": 4.18}}}, "structure": {"cell": {"a": 5.936, "b": 10.555, "c": 10.584}, "sites": [["Sr", "4a", 0, 0, 0.25], ["Al", "8l", 0.001, 0.2606, 0], ["S", "8k", 0.25, 0.25, 0.1614], ["S", "8l", 0.2337, 0.911, 0]], "relaxed_in": "r²SCAN", "starting_structure": "a calculated one from the Materials Project"}, "ground_state": {"method": "r²SCAN", "program": "dft", "energy_above_hull_meV_per_atom": 9, "magnetic_order": "none"}, "notes_on_the_results": {"notes": ["By Löwdin's projections, Al's p orbital along the axis of Vzz holds 0.53 electrons, and the two across it 0.53 each on average. These counts move charge from anions to cations, so they compare only between sites with like neighbours, and to about 0.03 electron. In our tests an imbalance of under 0.2 electron followed the gradient poorly.", "The remaining notes are on the crystal's structure and ground state.", "The crystal lies 9 meV per atom above another structure of this formula, one from the Materials Project in space group Fddd."]}, "run_times": {"this_property": ["r²SCAN single point with electric field gradients (14 atoms, 120 k-points): 10 s on 4 vCPUs (AMD EPYC).", "r²SCAN single point (14 atoms, 120 k-points): 15 s on 4 vCPUs (AMD EPYC).", "Together these used 1.7 vCPU-minutes."]}}